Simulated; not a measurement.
{"formula": "BiS2", "space_group": "P2_1", "property": "refractive index and optical absorption", "method": {"name": "r²SCAN+rVV10 by independent particles, moved to HSE06's gap, without excitons, local fields, phonons or spin–orbit coupling", "program": "dft", "known_error": "In our tests on 54 crystals with direct gaps over 1.2 eV, it missed the refractive index measured below the gap by 3% on average, while Abbe numbers were about a quarter too high, and absorption near the edge was often only half the measured."}, "notes": ["Local fields would lower the index and the absorption most for light polarised perpendicular to its layers. In our tests on four layered semiconductors, that index less the one within the layers was 0.2 to 0.6 too high, so a large birefringence may be half the real one, and a small one many times too small or of the wrong sign. If p, d or f levels of Bi form a band edge, spin–orbit coupling mixes them, which can brighten a weak or forbidden transition, though not one that parity forbids, and can shrink the spread between polarisations.", "The onsets share the error of HSE06's gap. In our tests on 56 compounds of Tl, Pb or Bi, HSE06 without spin–orbit coupling missed the measured gap by 0.5 eV on average, and was usually too wide.", "Coordinates of k are in the reciprocal axes of the conventional cell.", "The remaining notes are on the crystal's structure and ground state.", "Without spin–orbit coupling, the gap in r²SCAN+rVV10 of a compound of Pb, Bi or Po can be far wider than the real one, as it is in PbTe and Bi₂Te₃.", "With spin–orbit coupling a gap in r²SCAN+rVV10 is usually too narrow, so it needn't be nearer the real one than the gap without."], "caution": "Some of these results are doubtful; see the notes after them.", "values": {"refractive_index_at_long_wavelengths": 3.43, "electronic_permittivity": 11.8, "refractive_index_at_589_nm": 4.21, "refractive_index_at_589_nm_by_polarisation": {"along b": 3.99, "perpendicular to the ab plane": 4.19, "along a": 4.45}, "birefringence_at_long_wavelengths": 0.092, "birefringence_at_589_nm": 0.455, "abbe_number": null, "onset_of_direct_absorption_at_1_per_μm_eV": 1.6, "onset_above_band_gap_eV": 0.08, "onset_of_direct_absorption_at_10_per_μm_eV": 2.05, "direct_absorption_at_589_nm_per_μm": 13, "efficiency_of_an_ideal_solar_cell_0.5_μm_thick_by_direct_absorption_percent": 28.7}, "structure": {"cell": {"a": 4.028, "b": 10.156, "c": 7.313, "beta": 106.03}, "sites": [["Bi", "2a", 0.0583, 0, 0.1192], ["Bi", "2a", 0.2796, 0.7647, 0.5584], ["S", "2a", 0.0838, 0.2538, 0.1693], ["S", "2a", 0.2958, 0.509, 0.591], ["S", "2a", 0.37, 0.2277, 0.7403], ["S", "2a", 0.4186, 0.0368, 0.8396]], "relaxed_in": "r²SCAN+rVV10", "starting_structure": "a guess, made by putting other elements into another crystal's structure, and relaxing or resizing it with learned potentials"}, "ground_state": {"method": "r²SCAN+rVV10", "program": "dft", "energy_above_hull_meV_per_atom": 22, "magnetic_order": "none"}, "notes_on_the_results": {"notes": ["Every transition is moved up by 0.37 eV, which makes the least direct gap 1.53 eV, as in HSE06. That is also its band gap, to within 0.02 eV.", "The transition across r²SCAN+rVV10's least direct gap, at a point near k = (0.4, 0, −0.2), is weak: its Kane energy 2|p|²/m is 0.92 eV, as a mean over polarisations. The first transition at that point whose mean Kane energy is 1 eV or more lies 1.80 eV higher.", "Some polarisation reaches 1 per μm at 1.54 eV, and at 1.86 eV all of them do, a spread of 0.32 eV. The first polarisation lies along a and the last along b, 90° apart.", "Up to 9 eV, the mean ε₂, smoothed, has a peak of 19 at 3.5 eV.", "Light of 589 nm lies above the direct gap, so the index there is the real part of a complex one, which we haven't tested and which can change fast with the wavelength. The mean index rises by 0.1323 from 656 to 486 nm, for an Abbe number of 24.2, which doesn't count, since the crystal absorbs at or near those wavelengths.", "Sunlight (AM1.5G) offers 28.4 mA/cm² above the band gap of 1.52 eV, of which a film 500 nm thick on a mirror, with no reflection at its front, absorbs 25.6. With only the radiative loss of a perfect absorber with that gap, a film's efficiency would be 28.7%.", "Spin–orbit coupling, which is left out, narrows the least direct gap by 0.50 eV, and may move the onsets by as much. A solar cell's efficiency could be far from this one.", "The remaining notes are on the crystal's structure and ground state.", "The crystal's structure is within 0.1 Å of space group Cmc2_1.", "Another structure of this formula, one from the Materials Project in space group C2/m, lies 11 meV per atom below the crystal."]}, "run_times": {"this_property": ["HSE06 single point with band energies (12 atoms, 56 k-points, bands at 6 k-points): 40 s on 16 vCPUs (AMD EPYC).", "r²SCAN+rVV10 single point with independent-particle optics, 2 runs (12 atoms, 56 k-points): 35 s (1 k-point for the optics, 19 empty bands) and 11 min (54 empty bands) on 4 vCPUs (AMD EPYC).", "Together these used 58 vCPU-minutes."]}}